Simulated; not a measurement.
{"fragment": "acac", "formula": "C5H7O2", "abbreviations": {"acac": "acetylacetonate, C5H7O2"}, "face": "Rh(111)", "about": "Part of a network of reactions for the thermal atomic layer deposition of Rh on itself. The slab was cut from the crystal at rev-vdW-DF2's lattice (a = 3.811 Å), and is 6.6 Å thick, with its lowest 50% of atoms held. In rev-vdW-DF2's tests of this slab with Cl, CO and an adatom, a finer k-mesh than the energies' moved an energy of adsorption by up to 0.01 eV (0.6%), a wider cell (where the site was the same) by 0.04 eV (2.1%), and more held layers by 0.06 eV (3.0%), where the percentages are of those energies' mean size. The clean slab has no moment in rev-vdW-DF2, but r²SCAN+rVV10 has a magnetic state that is 3 meV an atom lower, which isn't used.", "method": "Plane-wave PAW DFT. rev-vdW-DF2 made the structures and vibrations, from starts that learned potentials proposed, and r²SCAN+rVV10, optB88-vdW and RPBE are single points on those structures. optB88-vdW is close kin to rev-vdW-DF2, so their agreement shows little, and RPBE has no dispersion, so it binds large fragments too weakly. A star marks what is adsorbed. Each fragment is alone in its cell on a clean face, where a film that grows is crowded and rough. Energies are electronic, with no zero-point energy unless they say so. The slab is Rh64, with its lowest 32 atoms held, in a cell of 1.01 nm² by 25 Å, with a dipole correction. Its k-mesh is 2×2 shifted for structures and 3×3 shifted for energies, which are extrapolated from a Gaussian smearing of 0.2 eV. Each energy had a search for lower electronic states. rev-vdW-DF2's also tested for a magnet, and the other methods have spin only where it found one. Free molecules and solids were relaxed in rev-vdW-DF2 too, in cells and meshes of their own, and each method has one cutoff for them and the slab. Atoms count as bonded within 1.22 times the sum of their covalent radii plus 0.1 Å, and hollows of different stacking aren't told apart. Wavenumbers are with the slab held still, so by the reduced mass the stretch of a bond to one of its atoms is too low, by up to about half where that atom is much the lighter.", "search": "The learned potential PET-MAD relaxed 64 starts, which were made by docking it at random sites. It then tried 32 changes to the lowest. Another learned potential relaxed 96 more starts. DFT relaxed 6 of the proposed structures.", "known_errors": ["Against 9 binding energies of H, O and small molecules on Ru, Rh and Ir, derived from measurements, the mean absolute error was 0.33 eV (29% of the mean size) in rev-vdW-DF2, 0.49 (43%) in r²SCAN+rVV10, 0.33 (29%) in optB88-vdW and 0.29 (25%) in RPBE. In rev-vdW-DF2, all of them were too strong. RPBE's error is mostly that of NH₃ and two alkanes, which it binds too weakly or not at all. In rev-vdW-DF2, 7 differences between them of over 0.2 eV (0.61 on average) were 25% off, and 100% had the right sign. So rev-vdW-DF2 missed our pass mark (0.2 eV and 25%, with differences under 50% off and 85% right in sign). Trends between faces are barely tested. No measured case had a halogen, a precursor or a large ligand, or was on Mo or a compound.", "A random 75 early fragments were searched again, about three times as hard and from another seed. In rev-vdW-DF2 that found a state over 0.1 eV lower (3% of a mean formation energy) in 6 of them, by at most 0.8 eV. The larger ones among them had had about 50 to 65 starts on PET-MAD, where later ones have 112."], "formation_energy_eV": {"reaction": "5 CH4(g) + 2 H2O(g) → acac* + 8.5 H2(g)", "rev-vdW-DF2": 4.12, "r²SCAN+rVV10": 4.42, "optB88-vdW": 4.01, "RPBE": 6.76, "range": "2.75 eV, 57% of their mean size (0.41 eV without RPBE)", "signs": "agree"}, "in_rev-vdW-DF2": {"bonded": "C to 1 Rh (×3); O to 2 Rh; O to 1 Rh", "bonds_to_the_slab_Å": {"C5–Rh(s)": [2.1], "O6–Rh(s)": [2.13, 2.2], "C7–Rh(s)": [2.16], "C9–Rh(s)": [2.35], "O14–Rh(s)": [2.04]}, "own_bonds_Å": {"C1–C5": 1.51, "C5–O6": 1.39, "C5–C7": 1.5, "C7–C9": 1.44, "C9–C10": 1.51, "C9–O14": 1.32}, "bader_charge_e": -0.73, "bader_charges_e": {"C1": 0.02, "C5": 0.45, "O6": -0.93, "C7": -0.1, "C9": 0.64, "C10": 0.02, "O14": -1.03}, "work_function_eV": {"clean": 5.43, "with_it": 4.74}, "d_band_centre_of_the_bonded_atoms_when_clean_eV": -1.77, "largest_move_of_a_slab_atom_Å": 0.18, "wavenumbers_cm-1": "86 107 120 146 191 204 208 226 282 308 330 374 447 493 526 560 579 761 838 880 917 976 983 997 1090 1148 1167 1284 1333 1341 1362 1403 1409 1415 1419 2903 2911 2964 2975 2998 3027 3033", "poses_and_their_eV_above_it_on_the_structures_mesh": [["C to 1 Rh (×3); O to 2 Rh; O to 1 Rh", 0.0], ["C to 1 Rh (×2); O to 2 Rh (×2); C to 2 Rh", 0.09], ["C to 1 Rh (×2); O to 1 Rh (×2); C to 2 Rh", 0.18]], "structure_Å": "C1 0.00 0.00 2.97; H2 -0.21 0.44 3.96; H3 -0.12 -1.09 3.03; H4 1.04 0.24 2.70; C5 -0.96 0.59 1.96; O6 -0.75 1.94 1.71; C7 -2.42 0.29 2.11; H8 -2.99 1.11 2.58; C9 -2.94 -1.03 2.29; C10 -4.20 -1.25 3.10; H11 -3.90 -1.51 4.13; H12 -4.84 -0.35 3.12; H13 -4.78 -2.10 2.69; O14 -2.22 -2.11 2.07; Rh(s) -0.59 -0.11 0.01; Rh(s) -1.98 2.33 0.02; Rh(s) 0.70 2.26 0.08; Rh(s) -3.31 -0.07 0.18; Rh(s) -1.96 -2.43 0.07"}, "run_times": ["a search for a fragment's poses with the learned potential PET-MAD (78 atoms): 331 s on 16 vCPUs (AMD EPYC).", "relaxations with a learned potential, and not DFT (78 atoms): 18 s on one shared H100.", "rev-vdW-DF2 relaxation of a slab, 7 runs (64 to 78 atoms): 27 to 234 s each on 16 vCPUs (AMD EPYC).", "rev-vdW-DF2 single point on a slab, with a search for lower electronic states, 4 runs (64 to 78 atoms): 18 to 355 s each on 16 vCPUs (AMD EPYC).", "r²SCAN+rVV10 single point on a slab, with a search for lower electronic states, 2 runs (64 to 78 atoms): 101 to 140 s each on 16 vCPUs (AMD EPYC).", "optB88-vdW single point on a slab, with a search for lower electronic states, 2 runs (64 to 78 atoms): 40 to 70 s each on 16 vCPUs (AMD EPYC).", "RPBE single point on a slab, with a search for lower electronic states, 2 runs (64 to 78 atoms): 29 to 38 s each on 16 vCPUs (AMD EPYC).", "rev-vdW-DF2 force constants of an adsorbate by finite differences in the DFT code, 3 runs (78 atoms): 302 to 399 s each on 16 vCPUs (AMD EPYC)."]}